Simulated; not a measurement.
{"formula": "Pd4Ag3Al", "space_group": "I4/mmm", "property": "optical response and colour of a metal", "method": {"name": "r²SCAN", "program": "dft", "known_error": "In our tests on 21 metals, its reflectance near 633 nm missed the measured one by 4 percentage points in the median, but by 19 to 28 in copper, TiN and AuAl₂, and in an earlier test by 38 in VN."}, "notes": ["The spectrum is that of independent particles, without local fields or spin–orbit coupling. The free electrons' damping isn't calculated, but taken as 0.1 eV. The transitions between bands are smeared by 0.1 eV, and their lifetimes, which would smooth peaks and dips, are left out.", "A reflectance is a flat surface's at normal incidence, and the colour is that of its mirror reflection in daylight. They and ε are means over polarisations. The film is free-standing and has that mean ε, and the sunlight is AM1.5G. The sphere is far smaller than the wavelength, and a value for a range is a mean over photon energy.", "r²SCAN puts the filled d bands of Ag too high, so any transitions from them begin too low, in a true metal by some tenths of an eV.", "The lowest plasmon is taken as the first energy at which ε₁ rises through zero with an ε₂ under 2, or under 5 if that zero is sharp."], "structure": {"cell": {"a": 4.195, "c": 14.141}, "sites": [["Pd", "8g", 0, 0.5, 0.1167], ["Ag", "2a", 0, 0, 0], ["Ag", "4e", 0, 0, 0.2497], ["Al", "2b", 0, 0, 0.5]], "relaxed_in": "r²SCAN", "starting_structure": "a guess, made by putting other elements into a known structure and scaling its cell"}, "values": {"unscreened_plasma_energy_of_free_electrons_eV": 5.42, "least_unscreened_plasma_energy_over_polarisations_eV": 5.18, "polarisation_of_plasmon_and_onset": "along c", "lowest_plasmon_eV": null, "interband_onset_eV": null, "reflectance_percent": {"450 nm": 55, "550 nm": 60, "633 nm": 60, "650 nm": 60}, "permittivity_at_633_nm": {"ε1": -6.0, "ε2": 18}, "interband_ε2": {"0.5 eV": 64, "0.75 eV": 38, "1 eV": 25, "1.25 eV": 23, "1.5 eV": 20, "2 eV": 17, "3 eV": 9.0, "5 eV": 4.5}, "plasmonic_quality_−ε1/ε2_at_633_nm": 0.34, "colour_CIELAB": {"L*": 82, "a*": 0, "b*": 4, "C*": 4}, "sunlight_absorbed_by_an_opaque_piece_percent": 34, "daylight_through_a_10_nm_film_percent": 28, "width_of_hyperbolic_range_eV": 0.0, "absorption_of_a_small_sphere_in_water_um2_per_um3": {"400 to 700 nm": 21, "700 to 1350 nm": 5.2}, "mean_interband_ε2_from_800_to_2500_nm": 31}, "ground_state": {"method": "r²SCAN", "program": "dft", "energy_above_hull_meV_per_atom": 37, "magnetic_order": "none"}, "notes_on_the_results": {"notes": ["The free electrons' plasma energy is 5.42 eV (5.2 across c and 5.9 along c). The plasmon is given for light polarised along c, where the crystal conducts best. That polarisation's ε₁ first rises through zero at 6.14 eV, but with an ε₂ of 3.2 that is too damped to count as a plasmon. With such a loss a zero counts only if its width is under a fifth of its energy, and this one's width is 4.27 eV. That polarisation has no plasmon up to 24 eV.", "For light polarised along c, the ε₂ of the transitions between bands is already over 1 at 0.3 eV, the lowest energy that is looked at, so no onset is given.", "At 633 nm, depending on the polarisation, it reflects 59% across c and 63% along c, a contrast of 4 points.", "The absorption of a small sphere of it in water has no strong, clear peak between 0.5 and 5 eV, but rises to 86 μm² per μm³ by 5 eV. The sphere's plasmon needs ε₁ near −3.5 and a small ε₂.", "From 6.14 eV to 6.42 eV, ε₁ is negative for one polarisation and positive for another. But to count as hyperbolic it has to be larger in size than ε₂ in both, and no such range is 0.05 eV wide. Within that stretch it comes nearest at 6.26 eV, where ε is −0.17 + 3.4i across c and 0.16 + 3.1i along c."]}, "run_times": {"this_property": ["r²SCAN single point with independent-particle optics (8 atoms, 512 k-points, 126 bands, k·p interpolation between the k-points): 78 s on 4 vCPUs (AMD EPYC)."]}}